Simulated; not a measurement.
{"formula": "Ni4CuZn", "space_group": "Cmmm", "property": "altermagnetism and spin splitting", "method": {"name": "r²SCAN", "program": "dft", "known_error": "Its classing of a given order agreed with a second analysis for all 137 antiferromagnets in our tests, so it is as sure as the calculated order and structure."}, "notes": ["The remaining notes are on the crystal's structure and ground state.", "r²SCAN can give a metal moments that are too large, or that the real one lacks, and can choose the wrong order."], "caution": "The crystal's structure or ground state is in some doubt; see the notes after the results.", "structure": {"cell": {"a": 3.546, "b": 10.508, "c": 3.547}, "sites": [["Ni", "4i", 0, 0.3284, 0], ["Ni", "4j", 0, 0.171, 0.5], ["Cu", "2a", 0, 0, 0], ["Zn", "2c", 0.5, 0, 0.5]], "relaxed_in": "r²SCAN", "starting_structure": "a calculated one from the Alexandria database"}, "values": {"is_altermagnet": false, "largest_spin_moment_within_a_sphere_μB": 0.6}, "ground_state": {"method": "r²SCAN", "program": "dft", "energy_above_hull_meV_per_atom": 35, "magnetic_order": "antiferromagnetic", "kind_of_order_is_decided_in_this_method": false}, "notes_on_the_results": {"notes": ["In the calculated order, spins are parallel out to 3.55 Å, and opposed in all of the Ni2–Ni2 pairs at 3.59 Å and in all of the Ni1–Ni1 pairs at 3.61 Å. An element's sites are numbered as they come in the structure. The real crystal's pattern can be another.", "It isn't an altermagnet, since a translation takes one spin's atoms to the other's, which makes the two spins' bands the same at every k-point. None of the orders that were searched is one.", "The remaining notes are on the crystal's structure and ground state.", "The magnetic order is undecided, since the lowest states are too close to rank with confidence."]}}